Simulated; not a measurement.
{"property": "segregation of a dopant, solute or vacancy to a planar fault", "host": "Rh", "host_structure": "fcc", "fault": "intrinsic stacking fault on (1 1 1)", "guest": "W on a site of Rh", "series": ["Guests on sites of Rh at the intrinsic stacking fault on (1 1 1) in fcc Rh"], "definition": "A segregation energy is that of the cell with the guest at a site, less that with it at the reference, 12.1 Å from the fault's middle. A negative one means that the fault binds the guest.", "method": "r²SCAN, with plane waves and PAW, in a fixed periodic cell of 132 sites, in which the faults lie 24 Å apart and the guest 9.3 Å from its images. The learned potential PET-MAD, which knows no charge, relaxed 15 starts, with the guest or its neighbours pushed off each site. r²SCAN relaxed every atom, from each ideal site, keeping each start's symmetry. The plane waves faded out smoothly about a cutoff of 450 eV, with Gaussian smearing of 0.2 eV, and energies are taken to zero width. It was relaxed on 4×4×1 k-points, and its energy is on 7×7×2. The DFT code's search for lower electronic states ran on each final structure, on the coarser mesh, and included magnetic ones. PBEsol and RPBE repeated the main sites as single points on r²SCAN's structures, at 360 and 360 eV. The structures were scaled by 0.995 for PBEsol and 1.014 for RPBE, which brings the pure host to that functional's own volume. There is no spin–orbit coupling, and no vibration or temperature. Neighbours are listed out to 3.28 Å, or to 1.22 times the nearest one's distance if that is more.", "known_errors": "No segregation energy has been checked directly. The changes that they imply in an intrinsic fault's energy missed their check against four measured alloys of Cu and Ag, with 5 to 10% of solute: all fell, as measured, but the median error was 75% (8 mJ/m²), and the three of Cu fell too far. Wider or longer cells, or denser k-meshes, moved the energies of ten substitutional solutes in nonmagnetic elemental metals by 0.005 eV (5%) on average, and at most by 0.02. Larger cells weren't tried in compounds. A search with three times the starts and no symmetry changed one of 13 cases drawn at random, none of them an interstitial, by over 0.01 eV. That was Ni in TiN, by 0.06, which can leave its site in several directions. A metal's expansion is an estimate, corrected by the finer mesh's stress and a guessed stiffness, and can differ by 0.05 Å from its relaxed structure's.", "segregation_energy_on_the_site_nearest_the_fault's_middle_eV": {"r2SCAN": -0.161, "PBEsol": -0.157, "RPBE": -0.138}, "agreement": "The methods agree on the sign. They span 0.023, or 15% of their mean size.", "sites": [{"height_ang": -1.11, "segregation_energy_eV": {"r2SCAN": -0.161, "PBEsol": -0.157, "RPBE": -0.138}, "r2SCAN": {"without_the_guest": {"stacking": "hexagonal", "neighbours_ang": "9 Rh at 2.687, 3 Rh at 2.702", "bader_charge_e": -0.01}, "neighbours_ang": "3 Rh at 2.657, 9 Rh at 2.676", "move_off_the_site_ang": 0.03, "bader_charge_e": 1.17, "segregation_on_the_coarser_mesh_eV": -0.231}}, {"height_ang": -3.3, "segregation_energy_eV": {"r2SCAN": -0.13, "PBEsol": -0.115, "RPBE": -0.107}, "r2SCAN": {"without_the_guest": {"stacking": "cubic", "neighbours_ang": "6 Rh at 2.684, 6 Rh at 2.688", "bader_charge_e": 0.01}, "neighbours_ang": "3 Rh at 2.654, 6 Rh at 2.663, 3 Rh at 2.694", "move_off_the_site_ang": 0.03, "bader_charge_e": 1.19, "segregation_on_the_coarser_mesh_eV": -0.153}}, {"height_ang": -5.49, "segregation_energy_eV": {"r2SCAN": 0.016}, "r2SCAN": {"without_the_guest": {"stacking": "cubic", "neighbours_ang": "3 Rh at 2.683, 9 Rh at 2.688", "bader_charge_e": 0.0}, "neighbours_ang": "9 Rh at 2.667, 3 Rh at 2.671", "move_off_the_site_ang": 0.0, "bader_charge_e": 1.18, "segregation_on_the_coarser_mesh_eV": 0.024}}, {"height_ang": -9.88, "segregation_energy_eV": {"r2SCAN": 0.002}, "r2SCAN": {"without_the_guest": {"stacking": "cubic", "neighbours_ang": "12 Rh at 2.688", "bader_charge_e": 0.0}, "neighbours_ang": "9 Rh at 2.667, 3 Rh at 2.672", "move_off_the_site_ang": 0.0, "bader_charge_e": 1.18, "segregation_on_the_coarser_mesh_eV": 0.008}}, {"height_ang": 12.07, "role": "the reference", "stands_at_eV": 0.0, "r2SCAN": {"without_the_guest": {"stacking": "cubic", "neighbours_ang": "12 Rh at 2.688", "bader_charge_e": 0.0}, "neighbours_ang": "6 Rh at 2.666, 6 Rh at 2.671", "move_off_the_site_ang": 0.0, "bader_charge_e": 1.18}}], "change_in_the_fault's_energy_for_each_percent_of_those_sites_mJ_per_m2": {"about": "It's an estimate for dilute guests spread at random, with no segregation. One part sums the energies on the 6 atomic planes of Rh nearest the fault, and is uncertain by about 0.8, from the reference alone. The other is from the fault's own stress, as each per cent changes the lattice by +0.044%, taken as alike along all axes.", "r2SCAN": -14.8, "its_parts": {"from_the_sites": -14.1, "from_the_lattice": -0.7}}, "relaxation_volume_at_the_reference_from_the_cell's_pressure_r2SCAN_ang3": 1.8, "clean_fault_r2SCAN": {"energy_mJ_per_m2": 248, "expansion_along_the_normal_ang": 0.0, "volume_for_each_site_ang3": 13.73}, "perfect_crystal_r2SCAN": {"space_group": "Fm-3m (225)", "unstrained_cell_to_which_the_indices_refer": {"a_ang": 3.801, "b_ang": 3.801, "c_ang": 3.801, "alpha": 90.0, "beta": 90.0, "gamma": 90.0}, "bulk_modulus_at_fixed_shape_and_sites_GPa": 281}, "structures_r2SCAN": {"about": "The atoms are those nearest the guest, in Å from it, with z along the fault's normal.", "cell_ang": [[8.063, -4.655, 0.0], [0.0, 9.311, 0.0], [0.0, 0.0, 24.144]], "at_a_height_of_-1.11_ang": ["W 0.000 0.000 0.000", "Rh 1.352 0.780 2.150", "Rh 0.000 -1.561 2.150", "Rh -1.352 0.780 2.150", "Rh 1.332 2.319 -0.033", "Rh 2.674 -0.006 -0.033", "Rh -1.342 -2.313 -0.033", "Rh 1.342 -2.313 -0.033", "Rh -2.674 -0.006 -0.033", "Rh -1.332 2.319 -0.033", "Rh 1.330 0.768 -2.194", "Rh 0.000 -1.535 -2.194", "Rh -1.330 0.768 -2.194", "Rh -2.696 -1.556 2.185", "Rh 2.696 -1.556 2.185", "Rh 0.000 3.113 2.185", "Rh -2.694 -1.556 -2.226", "Rh 2.694 -1.556 -2.226", "Rh 0.000 3.111 -2.226", "Rh 0.000 0.000 4.364", "Rh 1.346 -3.879 2.178", "Rh -2.686 3.105 2.178", "Rh 4.029 2.326 -0.033", "Rh 0.000 -4.652 -0.033", "Rh -4.029 2.326 -0.033", "Rh 2.687 3.101 -2.224", "Rh 4.029 0.777 -2.224", "Rh -1.342 -3.878 -2.224", "Rh 1.342 -3.878 -2.224", "Rh -4.029 0.777 -2.224"], "at_the_reference": ["W 0.000 0.000 0.000", "Rh 1.333 2.309 0.000", "Rh 2.666 0.000 0.000", "Rh -1.333 -2.309 0.000", "Rh 1.333 -2.309 0.000", "Rh -2.666 0.000 0.000", "Rh -1.333 2.309 0.000", "Rh 1.334 0.770 -2.181", "Rh -1.334 -0.770 2.181", "Rh 1.334 -0.770 2.181", "Rh 0.000 -1.541 -2.181", "Rh 0.000 1.541 2.181", "Rh -1.334 0.770 -2.181", "Rh 2.694 1.555 2.197", "Rh -2.694 -1.555 -2.197", "Rh 0.000 -3.111 2.197", "Rh 2.694 -1.555 -2.197", "Rh -2.694 1.555 2.197", "Rh 0.000 3.111 -2.197", "Rh 1.342 0.775 4.388", "Rh -1.342 -0.775 -4.388", "Rh 0.000 -1.550 4.388", "Rh 1.342 -0.775 -4.388", "Rh -1.342 0.775 4.388", "Rh 0.000 1.550 -4.388", "Rh -4.031 -0.778 2.194", "Rh 2.690 3.102 -2.194", "Rh -2.690 -3.102 2.194", "Rh 4.031 0.778 -2.194", "Rh 4.032 2.328 0.000"]}, "run_times": ["r²SCAN relaxation of the perfect crystal, in the DFT code (1 atoms): 13 s on 8 vCPUs (AMD EPYC).", "r²SCAN relaxation of a fault, with single points of it and of the perfect crystal, in the DFT code (11 atoms): 267 s on 16 vCPUs (AMD EPYC).", "a search of a guest's sites and forms on the learned potential PET-MAD (132 atoms): 61 s on 16 vCPUs (AMD EPYC).", "r²SCAN runs of the wide cell without a guest, in the DFT code, 2 runs (132 atoms): 87 to 260 s each on 16 vCPUs (AMD EPYC).", "r²SCAN relaxation and single point of a guest at one site, in the DFT code, 5 runs (132 atoms): 1,156 to 2,155 s each on 16 vCPUs (AMD EPYC, Intel Xeon).", "PBEsol search for the perfect crystal's volume, in the DFT code (1 atoms): 7 s on 8 vCPUs (AMD EPYC).", "PBEsol single points on r²SCAN's structures, in the DFT code, 3 runs (132 atoms): 456 to 860 s each on 16 vCPUs (AMD EPYC).", "RPBE search for the perfect crystal's volume, in the DFT code (1 atoms): 8 s on 8 vCPUs (AMD EPYC).", "RPBE single points on r²SCAN's structures, in the DFT code, 3 runs (132 atoms): 408 to 827 s each on 16 vCPUs (Intel Xeon)."]}